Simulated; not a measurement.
{"formula": "MoS2", "space_group": "P6_3/mmc", "property": "band gap under pressure", "method": {"name": "r²SCAN+rVV10, from cells of slightly less and more volume with the shape and atoms relaxed, at 0 K", "program": "dft", "known_error": "In our tests of r²SCAN on nine mostly stiff crystals without moments, the gap's dE/d ln V was on average 1.0 eV from the measured one and its dE/dP 7 meV per GPa, though a soft crystal's error per GPa can be many times that."}, "notes": ["Its molecules, chains or layers are only weakly bound to one another, so the modulus, and any slope per GPa, is rough."], "caution": "Some of these results are doubtful; see the notes after them.", "structure": {"cell": {"a": 3.173, "c": 12.435}, "sites": [["Mo", "2c", "1/3", "2/3", 0.25], ["S", "4f", "1/3", "2/3", 0.6249]], "relaxed_in": "r²SCAN+rVV10", "starting_structure": "a measured one from the Crystallography Open Database"}, "values": {"gap_slope_with_pressure_meV_per_GPa": -99.3, "gap_slope_with_log_volume_eV": 3.99, "least_direct_gap_slope_with_log_volume_eV": -0.66, "hydrostatic_bulk_modulus_GPa": 40.2}, "measured": ["The measured bulk modulus is 53.4 GPa, with a fitted pressure derivative of 9.2, at room temperature, by x-ray diffraction under pressure, on a powder (Aksoy et al., Journal of Physics and Chemistry of Solids, 2006).", "Crystals usually soften as they warm, so a modulus that is measured at room temperature tends to lie below the true one at 0 K.", "Measured: bulk modulus 53.4 GPa.", "Measured on MoS2 (phase not stated): pressure slope of the gap 22.1 meV/GPa (monolayer, 298 K, mechanically exfoliated, on substrate, direct, photoluminescence).", "Measured on MoS2 (phase not stated): pressure slope of the gap 30 meV/GPa (monolayer, 298 K, CVD-grown, on substrate, direct, photoluminescence)."], "ground_state": {"method": "r²SCAN+rVV10", "program": "dft", "energy_above_hull_meV_per_atom": 0, "band_gap_eV": 1.01, "magnetic_order": "none"}, "notes_on_the_results": {"notes": ["With 2% less and more volume (steps of 0.02 in ln V), and the shape and atoms relaxed, the pressure changes by +0.92 and −0.69 GPa, which is a bulk modulus of 40.2 GPa. Each 1% of volume changes a by 0.11% and c by 0.78%.", "The r²SCAN+rVV10 gap changes by −82 meV when squeezed and by +77 meV when stretched, so dE/d ln V is 3.99 eV and dE/dP is −99.3 meV per GPa.", "The least direct gap changes by +12 meV when squeezed and by −14 meV when stretched, so its dE/d ln V is −0.66 eV and its dE/dP is 16.4 meV per GPa.", "A slope of under 1 eV in the volume is within the method's error, so even its sign is unsure.", "The remaining notes are on the crystal's structure and ground state.", "At its size, the gap in r²SCAN+rVV10 is typically 20 to 40% too narrow, by our tests, and can be under half the real one."]}, "run_times": {"this_property": ["r²SCAN+rVV10 relaxation in a fixed cell, 7 runs (6 atoms, 432 k-points): from 9 s to 26 s (both of those: 3 steps) on 4 vCPUs (AMD EPYC), summing to 2.0 min.", "r²SCAN+rVV10 single point with band energies, 3 runs (6 atoms): from 6 s (98 k-points, bands at 47 k-points) to 7 s (300 k-points, bands at 47 k-points) on 4 vCPUs (AMD EPYC), summing to 19 s.", "Together these used 9.4 vCPU-minutes."]}}